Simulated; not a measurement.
{"formula": "Pd4AuTe", "space_group": "Cmmm", "property": "relaxed structure and formation energy", "method": {"name": "r²SCAN", "program": "dft", "known_error": "On alloys and other crystals with few anions or none in our tests, it missed measured formation enthalpies by 0.05 eV per atom and volumes by 1.5% on average. Its competing phases and elements may have used any of our builds. Put on one zero, their energies agreed within 0.13 meV per atom in nine of ten, but about one magnetic run in fifty ended in another state."}, "notes": ["A learned potential took the relaxation's first steps, and DFT finished it. No distortion of lower symmetry was looked for, except any that an order of spins or orbitals brings, so the crystal may be unstable against one.", "The values with spin–orbit coupling rest on a further run, with no atom moved. All the others leave it out.", "The hull is built from a list of measured and predicted phases of these elements, in the same method. Most of those were relaxed by a learned potential and then loosely by DFT, which in a few left the potential's cell as it was.", "In our tests the cohesive energies of 22 transition metals missed by 0.4 eV per atom on average, and a compound carries its elements' errors in proportion.", "The states at the Fermi level are averaged over about 0.1 eV.", "A label such as Pd1 counts that element's sites, in the structure's order.", "The formation energy is relative to fcc Pd (ferromagnetic in r²SCAN, unlike the real metal; the moments lower that metal by about 10 meV per Pd atom), fcc Au and trigonal Te.", "Our list of phases has no other structure of this formula, so none was compared."], "structure": {"cell": {"a": 4.827, "b": 8.595, "c": 4.816}, "sites": [["Pd", "4i", 0, 0.3353, 0], ["Pd", "4j", 0, 0.163, 0.5], ["Au", "2a", 0, 0, 0], ["Te", "2c", 0.5, 0, 0.5]], "relaxed_in": "r²SCAN", "before_relaxation": {"source": "a calculated one from the Alexandria database", "space_group": "C2/m", "cell": {"a": 4.859, "b": 8.694, "c": 4.863, "beta": 94.13}, "sites": [["Pd", "4g", 0, 0.3352, 0], ["Pd", "4h", 0, 0.1631, 0.5], ["Au", "2a", 0, 0, 0], ["Te", "2d", 0, 0.5, 0.5]]}}, "values": {"formation_energy_eV_per_atom": -0.17, "energy_above_hull_meV_per_atom": 51, "cohesive_energy_eV_per_atom": 3.85, "band_gap_eV": 0.0, "states_at_fermi_level_per_eV_per_atom": 0.44, "unenhanced_sommerfeld_coefficient_mJ_per_K2_per_mol_of_atoms": 1.03, "density_g_per_cm3": 12.47, "volume_Å3_per_atom": 16.65, "magnetic_order": "none", "formation_energy_with_spin_orbit_eV_per_atom": -0.162, "band_gap_with_spin_orbit_eV": 0.0, "states_at_fermi_level_with_spin_orbit_per_eV_per_atom": 0.45, "dimensions_of_bonding": 3, "is_polar": false, "nearest_neighbours_Å": {"Pd–Au": 2.79, "Pd–Te": 2.79}, "neighbours": {"Pd1": "2 Te at 2.79 Å, 3 Au (2 at 2.80 and 1 at 2.88 Å) and 5 Pd (2 at 2.82 and 3 at 2.83 Å)", "Pd2": "2 Au at 2.79 Å, 3 Te (2 at 2.79 and 1 at 2.90 Å) and 5 Pd (1 at 2.80, 2 at 2.83 and 2 at 2.84 Å)", "Au": "10 Pd (4 at 2.79, 4 at 2.80 and 2 at 2.88 Å)", "Te": "10 Pd (8 at 2.79 and 2 at 2.90 Å)"}, "lowest_mixture_of_other_formulas": [{"formula": "Pd5Te", "space_group": "C2/m", "share_of_atoms": 0.429, "formation_energy_eV_per_atom": -0.208, "structure_is_by_analogy": true}, {"formula": "PdAu", "space_group": "I4_1/amd", "share_of_atoms": 0.333, "formation_energy_eV_per_atom": -0.111, "structure_is_from": "our own calculations"}, {"formula": "Pd3Te2", "space_group": "R32", "share_of_atoms": 0.238, "formation_energy_eV_per_atom": -0.398, "structure_is_from": "OQMD"}], "energy_above_that_mixture_meV_per_atom": 51}, "notes_on_the_results": {"notes": ["The crystal's relaxation began in space group C2/m with 6 atoms in the primitive cell, and ended within 0.03 Å of the higher symmetry of space group Cmmm.", "Through its 2 Te, Pd1 shares an edge with 1 Pd, and corners with 16 Pd (Pd–Te–Pd 60 to 180°). Through its 3 Te, Pd2 shares edges with 3 Pd, and corners with 21 Pd (Pd–Te–Pd 60 to 180°). That count leaves out Au.", "No lower state came from starting with parallel spins."]}, "run_times": {"relaxation_and_ground_state": ["The learned potential PET-MAD, first guess at the structure, which DFT may not use (6 atoms): 12 s on 4 vCPUs (AMD EPYC).", "r²SCAN single point, 4 runs (6 atoms): from 11 s (90 k-points, spin-polarised) to 17 s (300 k-points, spin-polarised, light settings) on 4 vCPUs (AMD EPYC), summing to 55 s.", "r²SCAN relaxation, 3 runs (6 atoms): from 12 s (448 k-points, 3 steps) to 17 s (800 k-points, 6 steps) on 16 vCPUs (AMD EPYC), summing to 42 s.", "r²SCAN single point with band energies (6 atoms, 448 k-points, bands at 572 k-points): 10 s on 16 vCPUs (Intel Xeon).", "r²SCAN single point with density of states (6 atoms, 6×6×6 k-mesh, 12×12×12 k-mesh for the density of states): 9 s on 16 vCPUs (AMD EPYC).", "r²SCAN+SOC single point with density of states (6 atoms, 6×6×6 k-mesh, 12×12×12 k-mesh for the density of states): 33 s on 16 vCPUs (AMD EPYC).", "Together these used 30 vCPU-minutes."]}}